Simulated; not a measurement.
{"material": "a (111) superlattice of perovskite SrTiO₃ and SrHfO₃, with 1 and 3 planes of cations in turn, stress-free", "wanted": "its permittivity, soft modes and gap, as a capacitor's dielectric", "series": ["a (111) superlattice of perovskite SrTiO₃ and another oxide, with 1 and 3 planes of cations in turn, stress-free: that oxide changes", "a (111) superlattice of perovskite SrTiO₃ and SrHfO₃, stress-free: the number of planes of each changes", "a (hkl) superlattice of perovskite SrTiO₃ and SrHfO₃, with 1 and 3 planes of cations in turn, stress-free: the layers' plane changes"], "method": "Plane-wave PAW DFT in VASP 6.6.1 (a patched build, r10), at 0 K and without spin, in a neutral periodic cell, Sr₈Ti₂Hf₆O₂₄. It has a cutoff of 600 eV, mostly the GW potentials, a correction for Pulay stress, and 8 k-points, moved a quarter of a step off Γ. The learned potential PET-MAD searched for distortions from 34 shaken starts, and PBEsol relaxed its lowest 3 minima and went on from the lowest. Each functional relaxed the atoms and the lattice itself, and went on downhill wherever a vibration at Γ was unstable, alone or with a strain, whose stiffness was taken from the learned potential. So only distortions with this cell's period were tried. Force constants are by central differences: along all 117 directions in PBEsol, and along the soft and polar ones (21 in r²SCAN+rVV10 and 21 in the LDA) in the others, with PBEsol's between the rest. Optical permittivities and Born charges are by perturbation theory, which VASP doesn't have for meta-GGAs. So each permittivity that is labelled r²SCAN+rVV10 has that functional's structure and forces, but PBEsol's optical part and Born charges on that structure. For fields of 1 MV/cm, the atoms are relaxed at fixed strain under the field's forces on their zero-field Born charges, with the symmetry that the field leaves. Gaps are on a finer mesh through Γ. A hybrid's is for the r²SCAN+rVV10 structure, as PBEsol's gap there plus the hybrid's change from it on a coarse mesh. The dielectric-dependent hybrid is PBE0 with its share of exact exchange set to 1 over PBEsol's mean optical permittivity there.", "definitions": "Permittivities are relative and at fixed strain, for one domain with classical ions at 0 K, and have no part from moving walls, hopping defects or carriers. a, b and c are the conventional axes of the ideal perovskite structure, as this cell deforms them. Where it shears them, values along a, b and c are along the three perpendicular directions that lie nearest to them. A mean is a third of the trace. A numerical range is for every force constant being 0.1 eV/Å² stiffer or softer, and a permittivity is given as over a value where a direction that carries a dipole is too flat to resolve. The permittivity between two fields is the change in electric displacement over the change in field, each applied to the relaxed cell. An axis's soft mode is the lowest transverse vibration that gives at least a tenth of the ions' permittivity along it, or else the one that gives most. Where several give about a tenth, a slight change in the forces can change which that is. A negative frequency is an imaginary one. A polar distortion is one that allows a polarisation which the ions on their ideal sites wouldn't, and may be only a dopant's off-centring. Shifts are from the nearest ideal sites, less the anions' mean shift. Their polarisation has no part from the electrons, and includes that of the atoms that move around a dopant or vacancy, which isn't ferroelectricity. Space groups hold within 0.012 Å, and coordinations are Hoppe's effective ones. A cell's framework is the bonds of the cations on Ti's sites, up to 1.3 times each one's mean length. The cell counts as its phase while it keeps most of the ideal framework's bonds, gains few others, and keeps roughly its shape, so it may be tilted, distorted, or rebuilt around a dopant.", "known_errors": ["Against measurements, where the first method is judged by marks that were set beforehand. In these checks alone, a cell with any polar distortion counts as having a 1/ε of 0, since none of the measured crystals is ferroelectric.", "1/ε of zirconates, hafnates, scandates and like perovskites at room temperature, in r²SCAN+rVV10, PBEsol and the LDA: 22 values are off by a mean 10%, 13% and 11%, or with signs −2.5%, −8% and −2.3% (mark 20%). That passes.", "1/ε between undoped oxides or their axes, in r²SCAN+rVV10, PBEsol and the LDA: 20 changes are off by 23%, 24% and 26% of their mean size (mark 50%); the sign is right in 20, 20 and 20 of 20 (mark 80%). That passes. Scored again afterwards, with each polar cell's own permittivity: 20 changes are off by 24%, 26% and 26% of their mean size; the sign is right in 20, 19 and 20 of 20.", "The permittivity in a field has no check against measurements for such oxides.", "Undoped oxides' soft modes at room temperature, in r²SCAN+rVV10, PBEsol and the LDA: 11 values are off by a mean 17%, 27% and 15%, or with signs −14%, −27% and −9% (mark 15%). That misses.", "Undoped oxides' lattice constants at room temperature, in r²SCAN+rVV10, PBEsol and the LDA: 12 values are off by a mean 0.2%, 0.3% and 1.2%, or with signs −0.2%, −0.3% and −1.2% (mark 0.5%). That passes.", "Undoped oxides' optical permittivity, which for the first method is PBEsol's on its structure, in r²SCAN+rVV10, PBEsol and the LDA: 7 values are off by a mean 15%, 16% and 15%, or with signs 15%, 16% and 15% (mark 10%). That misses.", "Undoped oxides' gaps, mostly optical ones, in HSE06, the dielectric-dependent hybrid, r²SCAN+rVV10, PBEsol and the LDA: 18 values are off by a mean 8%, 6%, 29%, 42% and 40%, or with signs −2.6%, 3.0%, −29%, −42% and −40% (mark 10%); 11 changes are off by 38%, 20%, 38%, 48% and 43% of their mean size (mark 50%); the sign is right in 10, 11, 10, 9 and 10 of 11 (mark 80%). That passes.", "No superlattice has a check against measurements.", "Undoped SrTiO₃ is slightly ferroelectric here in r²SCAN+rVV10 and PBEsol, but not in the LDA, so a change that undoes this can raise its permittivity. The real crystal isn't polar even when cold, because of its ions' quantum motion, which is left out here.", "A ferroelectric cell's permittivity is that of one frozen domain. So a dopant or strain that makes it more polar can lower it here, and yet raise it at room temperature, by bringing the Curie point nearer. No such permittivity has a check against measurements.", "A finer k-mesh moved a soft mode's force constant by up to 0.1 eV/Å² in rutile, anatase and SrTiO₃, which is about 3% of a permittivity of 100, and 30% of one of 1,000. Equivalent axes can differ by as much. Four cases were repeated whole on finer meshes, which moved their gaps by under 1%.", "In the first 63 repeats in Quantum ESPRESSO, with other potentials, PBEsol's 1/ε differed by a median 3%. Soft crystals differed more: KTaO₃'s permittivity was about 330 here and 2,500 there, and BaO's 109 and 75.", "The learned potential slightly favours polar forms. Of the first 135 cells that were searched again from another seed, two ended lower, by 1 and 4 meV per formula unit. "], "static_permittivity_normal_to_the_layers": {"r²SCAN+rVV10": 35.9, "PBEsol": 40.3, "LDA": 36.7}, "static_permittivity_along_a_b_c": {"r²SCAN+rVV10": [40.0, 40.0, 40.1], "PBEsol": [44.7, 44.7, 45.7], "LDA": [39.2, 39.2, 41.1]}, "mean_static_permittivity": {"r²SCAN+rVV10": 40.1, "PBEsol": 45.0, "LDA": 39.8}, "principal_static_permittivities": {"r²SCAN+rVV10": [34.6, 40.2, 45.3], "PBEsol": [38.7, 45.8, 50.5], "LDA": [34.9, 41.1, 43.5]}, "optical_permittivity_along_a_b_c": {"PBEsol on the r²SCAN+rVV10 structure": [4.82, 4.82, 4.82], "PBEsol": [4.83, 4.83, 4.82], "LDA": [4.85, 4.85, 4.84]}, "normal to the layers": {"static_permittivity's_numerical_range": {"r²SCAN+rVV10": [35.0, 36.9], "PBEsol": [39.2, 41.7], "LDA": [35.7, 37.8]}, "permittivity_between_fields_of_±1_MV_per_cm": {"r²SCAN+rVV10": 35.8, "PBEsol": 40.3, "LDA": 36.6}, "polarisation_gained_in_each_field_uC_per_cm2": {"r²SCAN+rVV10": [3.08, 3.08], "PBEsol": [3.48, 3.48], "LDA": [3.16, 3.16]}, "energy_stored_in_each_field_J_per_cm3": {"r²SCAN+rVV10": [1.54, 1.54], "PBEsol": [1.74, 1.74], "LDA": [1.57, 1.57]}}, "soft_mode_along_a_b_c_per_cm": {"r²SCAN+rVV10": [189, 189, 133], "PBEsol": [97, 97, 125], "LDA": [184, 184, 131]}, "its_share_of_the_ions'_permittivity": {"r²SCAN+rVV10": [0.12, 0.12, 0.15], "PBEsol": [0.1, 0.1, 0.18], "LDA": [0.14, 0.14, 0.18]}, "the_cell's_lowest_and_highest_optical_vibration_per_cm": {"PBEsol": [72, 822]}, "gap_eV": {"r²SCAN+rVV10": 3.53, "PBEsol": 3.11, "LDA": 3.15, "HSE06": 4.73, "dielectric-dependent hybrid": 5.06}, "dielectric-dependent_hybrid's_share_of_exact_exchange": 0.207, "space_group": {"r²SCAN+rVV10": "P2_1/c", "PBEsol": "P2_1/c", "LDA": "P2_1/c"}, "a_b_c_A": {"r²SCAN+rVV10": [4.037, 4.037, 4.025], "PBEsol": [4.033, 4.033, 4.02], "LDA": [3.998, 3.998, 3.985]}, "angles_deg": {"r²SCAN+rVV10": [90.0, 90.0, 90.0], "PBEsol": [90.0, 90.0, 90.1], "LDA": [90.0, 90.0, 90.1]}, "volume_per_formula_unit_A3": {"r²SCAN+rVV10": 65.59, "PBEsol": 65.37, "LDA": 63.69}, "mean_polar_shift_of_Ti_along_a_b_c_A": {"r²SCAN+rVV10": [0.0, 0.0, 0.0], "PBEsol": [0.0, 0.0, 0.0], "LDA": [0.0, 0.0, 0.0]}, "mean_angle_at_the_anions_that_join_octahedra_deg": {"r²SCAN+rVV10": 160.4, "PBEsol": 159.2, "LDA": 158.3}, "what_explains_them_in_r²SCAN+rVV10": {"by_element": {"Sr": {"mean_bond_A": 2.707, "shortest_bond_A": 2.523, "coordination": 9.0, "largest_shift_A": 0.15, "mean_PBEsol_born_charge_along_a_b_c_e": [2.53, 2.53, 2.48]}, "Ti": {"mean_bond_A": 1.975, "shortest_bond_A": 1.962, "coordination": 6.0, "largest_shift_A": 0.0, "mean_PBEsol_born_charge_along_a_b_c_e": [6.17, 6.17, 6.29]}, "Hf": {"mean_bond_A": 2.07, "shortest_bond_A": 2.055, "coordination": 6.0, "largest_shift_A": 0.03, "mean_PBEsol_born_charge_along_a_b_c_e": [5.98, 5.98, 6.01]}, "O": {"largest_shift_A": 0.41, "mean_PBEsol_born_charge_along_a_b_c_e": [-2.85, -2.85, -2.86]}}, "framework's_bonds": {"ideal": 48, "lost": 0, "new": 0}, "valence_edge": {"over_the_mean_potential_at_the_oxygen_cores_eV": 121.68, "elements'_shares": {"O": 0.95}}, "conduction_edge": {"over_the_mean_potential_at_the_oxygen_cores_eV": 125.21, "elements'_shares": {"Ti": 0.75, "Hf": 0.15, "O": 0.06}}}, "changes": {"from": "perovskite SrTiO₃, stress-free", "1000 over the mean static permittivity": {"r²SCAN+rVV10": 23.5, "PBEsol": 19.1, "LDA": 23.6, "methods_agree_on_the_sign": "yes"}, "the gap, in eV": {"r²SCAN+rVV10": 1.15, "PBEsol": 0.99, "LDA": 1.17, "HSE06": 1.24, "dielectric-dependent hybrid": 1.64, "methods_agree_on_the_sign": "yes"}}, "r²SCAN+rVV10_structure": {"cell_A": [[4.036, -4.036, 0.0], [4.039, 4.039, 8.053], [-4.035, -4.035, 8.049]], "fractional_positions": {"Sr": "0.5195 0.0045 0.5010; 0.4805 0.2455 0.7490; 0.9805 0.0045 0.0010; 0.0195 0.2455 0.2490; 0.9791 0.4902 0.5037; 0.0209 0.7598 0.7463; 0.5209 0.4902 0.0037; 0.4791 0.7598 0.2463", "Ti": "0.0000 0.1250 0.6250; 0.5000 0.1250 0.1250", "Hf": "0.9993 0.3721 0.8746; 0.5007 0.3721 0.3746; 0.5000 0.6250 0.6250; 0.4993 0.8779 0.8754; 0.0000 0.6250 0.1250; 0.0007 0.8779 0.3754", "O": "0.9902 0.0328 0.4768; 0.2673 0.0017 0.7195; 0.0098 0.2172 0.7732; 0.7782 0.9795 0.7442; 0.5098 0.0328 0.9768; 0.2327 0.0017 0.2195; 0.7218 0.9795 0.2442; 0.4902 0.2172 0.2732; 0.2218 0.2705 0.5058; 0.7327 0.2483 0.5305; 0.5109 0.5330 0.4643; 0.2199 0.4952 0.7175; 0.7183 0.4642 0.7466; 0.4891 0.7170 0.7857; 0.2782 0.2705 0.0058; 0.9891 0.5330 0.9643; 0.2801 0.4952 0.2175; 0.0109 0.7170 0.2857; 0.2817 0.7858 0.5034; 0.7673 0.2483 0.0305; 0.7817 0.4642 0.2466; 0.7801 0.7548 0.5325; 0.2183 0.7858 0.0034; 0.7199 0.7548 0.0325"}}, "run_times": ["a search with the learned potential PET-MAD, 3 runs (20 to 40 atoms): 61 to 157 s each on 16 vCPUs (AMD EPYC, Intel Xeon).", "PBEsol relaxation in VASP, 4 runs (40 atoms): 265 to 687 s each on 32 vCPUs (AMD EPYC, Intel Xeon).", "PBEsol forces on displaced atoms in VASP, 4 runs (40 atoms): 1,716 to 3,390 s each on 32 vCPUs (AMD EPYC, Intel Xeon).", "r²SCAN+rVV10 relaxation in VASP (40 atoms): 1,146 s on 32 vCPUs (AMD EPYC).", "PBEsol permittivity and Born charges by perturbation theory in VASP, 2 runs (40 atoms): 1,935 to 2,305 s each on 32 vCPUs (AMD EPYC, Intel Xeon).", "r²SCAN+rVV10 forces on displaced atoms in VASP, 4 runs (40 atoms): 830 to 1,426 s each on 32 vCPUs (AMD EPYC, Intel Xeon).", "r²SCAN+rVV10 relaxation under constant forces in VASP (40 atoms): 1,463 s on 32 vCPUs (AMD EPYC).", "r²SCAN+rVV10 levels on a fine mesh in VASP (40 atoms): 846 s on 32 vCPUs (AMD EPYC).", "PBEsol relaxation under constant forces in VASP (40 atoms): 359 s on 32 vCPUs (AMD EPYC).", "PBEsol levels on a fine mesh in VASP, 2 runs (40 atoms): 715 to 841 s each on 32 vCPUs (AMD EPYC).", "LDA relaxation in VASP (40 atoms): 334 s on 32 vCPUs (AMD EPYC).", "LDA forces on displaced atoms in VASP, 2 runs (40 atoms): 255 to 2,136 s each on 32 vCPUs (AMD EPYC).", "LDA permittivity and Born charges by perturbation theory in VASP (40 atoms): 2,328 s on 32 vCPUs (Intel Xeon).", "LDA relaxation under constant forces in VASP (40 atoms): 379 s on 32 vCPUs (AMD EPYC).", "LDA levels on a fine mesh in VASP (40 atoms): 680 s on 32 vCPUs (AMD EPYC).", "HSE06 single point in VASP, 3 runs (20 to 40 atoms): 371 to 2,008 s each on 32 vCPUs (AMD EPYC).", "dielectric-dependent hybrid single point in VASP (40 atoms): 1,507 s on 32 vCPUs (AMD EPYC).", "PBEsol relaxation in VASP, 4 runs (20 atoms): 121 to 316 s each on 16 vCPUs (AMD EPYC, Intel Xeon).", "PBEsol forces on displaced atoms in VASP, 4 runs (20 atoms): 451 to 1,289 s each on 16 vCPUs (AMD EPYC, Intel Xeon).", "r²SCAN+rVV10 relaxation in VASP, 3 runs (20 atoms): 293 to 1,237 s each on 16 vCPUs (AMD EPYC).", "PBEsol permittivity and Born charges by perturbation theory in VASP, 2 runs (20 atoms): 544 to 1,308 s each on 16 vCPUs (AMD EPYC).", "r²SCAN+rVV10 forces on displaced atoms in VASP, 5 runs (20 atoms): 593 to 840 s each on 16 vCPUs (AMD EPYC).", "LDA relaxation in VASP, 2 runs (20 atoms): 301 to 856 s each on 16 vCPUs (AMD EPYC).", "LDA forces on displaced atoms in VASP, 5 runs (20 atoms): 120 to 584 s each on 16 vCPUs (AMD EPYC).", "PBEsol levels on a fine mesh in VASP, 2 runs (20 atoms): 176 to 229 s each on 16 vCPUs (AMD EPYC)."]}